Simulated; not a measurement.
{"formula": "YHPo", "space_group": "P-6m2", "property": "orbital make-up of the electronic states", "method": {"name": "r²SCAN, with Löwdin's projections of the states", "program": "our DFT code", "known_error": "In our tests on 61 crystals, our DFT code and VASP agreed within 0.05 eV on a centre and 1 point on a share nine times in ten, but another choice of orbitals often changes a share by 10 to 60% of itself, and typically moves a centre by 0.1 eV, or by 0.3 for an early metal's d and 0.7 for a metal's p."}, "notes": ["Our DFT code projects the states on free atoms' orbitals, made orthogonal by Löwdin's method, and our own script averages over energy, so counts and shares are approximate.", "A shell's centre is the mean energy of the middle 80% of its filled states, over all its element's atoms, and its marks are the means around their 10% and 90% points. Its count includes its share of the bonds, so a formally empty shell has one too.", "Energies are from the valence-band top, and states are counted down to −12 eV, or −17 for Y 4d and Po 6p. A shell may have gaps between its marks, so its centre is a mean and needn't be a level. Weight in a distant band can pull a mark far out, and the centre too.", "The shares of the highest filled and the lowest empty state are means over any states that are degenerate with them. Those within 0.3 eV can differ, since a flatter band nearby can outweigh that state.", "The rest of the states lies in shells that aren't named, such as most elements' outer s, or in no orbital, as between the atoms. Most metals' empty p shells aren't projected on, so their neighbours' counts and shares take in part of that weight.", "The d shell of Y is wide enough to take in part of the neighbours' states, so its weight in the filled states can be too high.", "These states are calculated without spin–orbit coupling, which would split Po 6p.", "The remaining notes are on the crystal's structure and ground state.", "Nearly all the compounds of Po from which the hull is built are copies of like elements' compounds, so a missing competing phase is likelier than usual.", "Without spin–orbit coupling, the gap in r²SCAN of a compound of Pb, Bi or Po can be far wider than the real one, as it is in PbTe and Bi₂Te₃.", "With spin–orbit coupling a gap in r²SCAN is usually too narrow, so it needn't be nearer the real one than the gap without."], "structure": {"cell": {"a": 4.071, "c": 4.364}, "sites": [["Y", "1a", 0, 0, 0], ["H", "1c", "1/3", "2/3", 0], ["Po", "1f", "2/3", "1/3", 0.5]], "relaxed_in": "r²SCAN", "starting_structure": "a guess, made by putting other elements into another crystal's structure, with its cell estimated from like compounds, by learned potentials and a fit to DFT's volumes"}, "values": {"filled_shells": {"Y 4d": {"electrons_per_atom": 2.0, "centre_eV": -2.5, "lower_mark_eV": -7.6, "upper_mark_eV": -0.9}, "H 1s": {"electrons_per_atom": 1.2, "centre_eV": -3.53, "lower_mark_eV": -4.9, "upper_mark_eV": -1.4}, "Po 6p": {"electrons_per_atom": 4.4, "centre_eV": -2.23, "lower_mark_eV": -4.4, "upper_mark_eV": -0.8}}, "shares_within_0.3_eV_of_the_valence_band_top_percent": {"Po 6p": 59, "Y 4d": 23, "H 1s": 16, "the rest": 1}, "shares_within_0.3_eV_of_the_conduction_band_bottom_percent": {"Y 4d": 79, "Po 6p": 4, "H 1s": 2, "the rest": 14}, "shares_of_the_highest_filled_state_percent": {"Po 6p": 44, "H 1s": 42, "Y 4d": 12, "the rest": 2}, "shares_of_the_lowest_empty_state_percent": {"Y 4d": 98, "the rest": 2}}, "ground_state": {"method": "r²SCAN", "program": "our DFT code", "energy_above_hull_meV_per_atom": 0, "magnetic_order": "none"}, "run_times": {"this_property": ["Our DFT code, r²SCAN single point with density of states (3 atoms, 294 k-points, 3,328-point k-mesh for the density of states): 19 s on 4 vCPUs (Intel Xeon)."]}}